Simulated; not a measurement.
{"formula": "Mg3PdAu2", "space_group": "P4/mmm", "property": "plasma frequency and Fermi velocity", "method": {"name": "r²SCAN", "program": "The DFT code and BoltzTraP2 26.3.1", "known_error": "In our tests on 28 metals, its plasma frequencies missed the measured ones by 13% in the median and were mostly too high, most of all in the magnets Fe and FeSn, at 1.7 and 2.6 times the measured."}, "notes": ["BoltzTraP2 interpolated the bands from 1200 irreducible k-points. The sums over the Fermi surface are at 300 K, without spin–orbit coupling. The plasma frequency is Drude's, unscreened. All electrons are taken to have one mean free path λ, which isn't calculated. Correlations that make electrons heavier are left out."], "structure": {"cell": {"a": 3.21, "c": 9.844}, "sites": [["Mg", "1a", 0, 0, 0], ["Mg", "2g", 0, 0, 0.3424], ["Pd", "1d", 0.5, 0.5, 0.5], ["Au", "2h", 0.5, 0.5, 0.1727]], "relaxed_in": "r²SCAN", "starting_structure": "a calculated one from the Open Quantum Materials Database"}, "values": {"plasma_frequency_eV": 7.77, "rms_fermi_velocity_1e5_m_per_s": 11.7, "resistivity_times_mean_free_path_1e-16_ohm_m2": 9.88, "lowest_plasma_frequency_eV": 7.35, "highest_plasma_frequency_eV": 7.97, "resistivity_times_mean_free_path_along_best_axis_1e-16_ohm_m2": 9.28, "resistivity_times_mean_free_path_along_worst_axis_1e-16_ohm_m2": 11.3}, "ground_state": {"method": "r²SCAN", "program": "dft", "energy_above_hull_meV_per_atom": 2, "magnetic_order": "none"}, "notes_on_the_results": {"notes": ["The plasma frequency is 7.97 eV in the ab plane and 7.35 along c, with a root mean square of 7.77. On their own k-mesh, these sums have 0.29 states per eV and atom at the Fermi level.", "The resistivity times λ is 9.28 × 10⁻¹⁶ Ω m² in the ab plane and 11.3 along c, with a harmonic mean of 9.88."]}, "run_times": {"this_property": ["r²SCAN single point with band energies, 5 runs (6 atoms, 432 k-points): from 12 s (bands at 84 k-points) to 37 s (bands at 320 k-points) on 4 vCPUs (AMD EPYC), summing to 2.0 min.", "r²SCAN single point with band energies, 2 runs (6 atoms, 432 k-points): 8 s (bands at 480 k-points) and 12 s (bands at 1,200 k-points) on 16 vCPUs (AMD EPYC).", "BoltzTraP2, band interpolation and Boltzmann transport, 4 runs (6 atoms, 6 bands): from 13 s (84 irreducible k-points) to 23 s (1,200 irreducible k-points) on 4 vCPUs (AMD EPYC), summing to 66 s.", "Together these used 18 vCPU-minutes."]}}